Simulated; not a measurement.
{"formula": "LaIr", "space_group": "Cmcm", "property": "Mössbauer parameters", "of": {"nucleus": "193Ir"}, "method": {"name": "r²SCAN", "program": "dft", "known_error": "These runs use's own PAW data, which differ from the ground state's."}, "notes": ["Spin–orbit coupling is left out, which can move the gradients at and beside Ir. In our tests it moved some heavy elements' by next to nothing, and Bi's in Bi₂Se₃ by over half."], "values": {"sites": {"Ir": {"isomer_shift_mm_per_s": 2.11, "quadrupole_splitting_mm_per_s": 2.89, "Vzz_1e21_V_per_m2": 18.7, "asymmetry": 0.17, "Vzz_axis": "along a"}}}, "structure": {"cell": {"a": 4.064, "b": 11.296, "c": 4.182}, "sites": [["La", "4c", 0, 0.1419, 0.25], ["Ir", "4c", 0, 0.418, 0.25]], "relaxed_in": "r²SCAN", "starting_structure": "a calculated one from the Alexandria database"}, "ground_state": {"method": "r²SCAN", "program": "dft", "energy_above_hull_meV_per_atom": 61, "magnetic_order": "none"}, "notes_on_the_results": {"notes": ["The parameters are for atoms at rest. Velocities are for the γ ray of 73 keV. The splitting has the sign of eQVzz, for the ground level's tabulated quadrupole moment Q of +751 mb (Stone, IAEA, INDC(NDS)-0833, 2021).", "By Löwdin's projections in the DFT code, Ir's d orbitals hold 8.17 electrons, and dxy + dx²−y² − (dxz + dyz)/2 − dz² is −0.09, with z along the axis of Vzz. These counts move charge from anions to cations, so they compare only between sites with like neighbours, and to about 0.03 electron. A positive imbalance makes Vzz more positive, but uneven p orbitals, which aren't counted, often outweigh it.", "The isomer shift is against Ir metal, from the density at the nucleus by a straight line that is fitted to the measured shifts of 7 sites. So few sites make the known error itself unsure, and five of them are complex ions, which we calculated in salts of our own choice.", "The remaining notes are on the crystal's structure and ground state.", "The crystal lies 61 meV per atom above another structure of this formula, one from Alexandria in space group P6_3/mmc."]}, "run_times": {"this_property": ["r²SCAN single point with electric field gradients (4 atoms, 11,172 k-points): 4.7 min on 4 vCPUs (Intel Xeon).", "r²SCAN single point with electric field gradients on a coarser k-mesh as a check (4 atoms, 4,200 k-points): 72 s on 4 vCPUs (Intel Xeon).", "r²SCAN single point (4 atoms, 2,160 k-points): 48 s on 4 vCPUs (Intel Xeon).", "Together these used 27 vCPU-minutes."]}}